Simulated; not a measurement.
{"formula": "YAgSn2Se4", "space_group": "P2/m", "property": "Seebeck coefficient against doping and temperature", "of": {"carriers": "electrons"}, "method": {"name": "Boltzmann equation at a constant relaxation time, on HSE06's bands with spin–orbit coupling, as our own script fitted them to its levels and r²SCAN's", "program": "The DFT code and BoltzTraP2 26.3.1", "known_error": "In our tests on 16 doped crystals with gaps under 1 eV in r²SCAN, it missed 66 measured coefficients by 20 μV/K in the median, and nine in ten by under 70."}, "notes": ["BoltzTraP2 interpolated the bands from 667 k-points that symmetry leaves distinct, and misses further points near the edges by about 1 meV.", "Each mass is that of one parabolic band with as many electrons and the same conductivity or Seebeck coefficient. Those are of the electrons alone, and count the undoped crystal's own among them.", "The values without an axis are for grains of all orientations side by side. In so low a symmetry the axes are the conductivity's principal ones, which are found anew at each doping and temperature.", "While one sign of carrier conducts, the coefficient depends on how the relaxation time changes with energy, and not on its length. The second set of values has scattering in proportion to the density of states, which in doped crystals missed measurements by more, nearly always falling short, and sometimes had the wrong sign.", "Doping only moves the Fermi level in the static crystal's bands, which is crude at 10²¹ per cm³. Phonon drag and polarons are left out, and whether the crystal can be so doped or so heated isn't calculated.", "The remaining notes are on the crystal's structure and ground state.", "r²SCAN+rVV10 puts Cu's and Ag's filled d levels too high, so such a compound's gap is typically 0.6 to 1.1 eV too narrow, and can close."], "caution": "Some of these results are doubtful; see the notes after them.", "values": {"net_doping_per_cm3": [1e+18, 1e+19, 1e+20, 1e+21], "seebeck_coefficient_microvolt_per_K": {"300 K": [-402, -230, -121, -54], "600 K": [-583, -390, -224, -98], "900 K": [-448, -475, -292, -136]}, "seebeck_coefficient_with_scattering_by_density_of_states_microvolt_per_K": {"300 K": [-279, -106, -21, -40], "600 K": [-425, -233, -82, -44], "900 K": [-413, -324, -150, -57]}, "seebeck_coefficient_by_axis_microvolt_per_K": {"best conducting": {"300 K": [-416, -244, -129, -50], "600 K": [-591, -397, -225, -85], "900 K": [-541, -470, -282, -114]}, "second": {"300 K": [-378, -206, -102, -68], "600 K": [-564, -373, -219, -127], "900 K": [-300, -486, -311, -173]}, "third": {"300 K": [-375, -202, -89, -66], "600 K": [-558, -368, -218, -146], "900 K": [-168, -494, -330, -206]}}, "conductivity_over_relaxation_time_1e18_per_ohm_m_s": {"300 K": [0.099, 0.93, 7.2, 47], "600 K": [0.069, 0.68, 6.0, 45], "900 K": [0.075, 0.55, 5.2, 42]}, "conductivity_over_relaxation_time_by_axis_1e18_per_ohm_m_s": {"best conducting": {"300 K": [0.19, 1.8, 16, 110], "600 K": [0.15, 1.4, 13, 98], "900 K": [0.15, 1.2, 11, 86]}, "second": {"300 K": [0.082, 0.73, 4.6, 28], "600 K": [0.047, 0.45, 3.8, 30], "900 K": [0.056, 0.36, 3.4, 31]}, "third": {"300 K": [0.025, 0.22, 1.2, 7.3], "600 K": [0.014, 0.13, 1.0, 8.2], "900 K": [0.019, 0.11, 1.0, 9.6]}}, "undoped_seebeck_coefficient_microvolt_per_K": {"600 K": 16, "900 K": 54}, "undoped_seebeck_coefficient_with_scattering_by_density_of_states_microvolt_per_K": {"600 K": -410, "900 K": -137}, "undoped_seebeck_coefficient_by_axis_microvolt_per_K": {"best conducting": {"600 K": -308, "900 K": -197}, "second": {"600 K": 405, "900 K": 318}, "third": {"600 K": 372, "900 K": 354}}, "undoped_conductivity_over_relaxation_time_1e18_per_ohm_m_s": {"600 K": 0.0013, "900 K": 0.053}, "undoped_conductivity_over_relaxation_time_by_axis_1e18_per_ohm_m_s": {"best conducting": {"600 K": 0.0021, "900 K": 0.082}, "second": {"600 K": 0.0013, "900 K": 0.055}, "third": {"600 K": 0.00049, "900 K": 0.021}}, "undoped_carriers_of_each_sign_per_cm3": {"600 K": 9600000000000000.0, "900 K": 4.5e+17}, "fermi_level_above_the_conduction_band_bottom_eV": {"300 K": [-0.04, 0.03, 0.12, 0.28], "600 K": [-0.18, -0.06, 0.07, 0.27], "900 K": [-0.35, -0.18, 0.01, 0.24]}, "conductivity_mass_in_electron_masses": {"300 K": [0.28, 0.3, 0.39, 0.59], "600 K": [0.41, 0.42, 0.47, 0.62], "900 K": [0.52, 0.52, 0.54, 0.67]}, "seebeck_mass_in_electron_masses": {"300 K": [0.49, 0.58, 0.98, 1.8], "600 K": [1.0, 1.0, 1.3, 1.7], "900 K": [1.4, 1.4, 1.5, 1.8]}, "highest_power_factor_over_relaxation_time_1e10_W_per_m_K2_s": {"300 K": 17, "600 K": 46, "900 K": 78}, "doping_at_that_power_factor_per_cm3": {"300 K": 6e+20, "600 K": 6e+20, "900 K": 9e+20}, "seebeck_coefficient_at_that_power_factor_microvolt_per_K": {"300 K": -77, "600 K": -124, "900 K": -142}, "with_a_coefficient_of_at_least_100_microvolt_per_K": {"highest_power_factor_over_relaxation_time_1e10_W_per_m_K2_s": {"300 K": 13}, "doping_at_that_power_factor_per_cm3": {"300 K": 2e+20}, "seebeck_coefficient_at_that_power_factor_microvolt_per_K": {"300 K": -100}}, "gap_of_these_bands_eV": 0.9}, "structure": {"cell": {"a": 7.089, "b": 4.146, "c": 7.337, "beta": 109.34}, "sites": [["Ag", "1a", 0, 0, 0], ["Y", "1e", 0.5, 0.5, 0], ["Sn", "1f", 0, 0.5, 0.5], ["Sn", "1g", 0.5, 0, 0.5], ["Se", "2m", 0.259, 0, 0.7625], ["Se", "2n", 0.2474, 0.5, 0.2353]], "relaxed_in": "r²SCAN+rVV10", "starting_structure": "a calculated one from the Alexandria database"}, "ground_state": {"method": "r²SCAN+rVV10", "program": "dft", "energy_above_hull_meV_per_atom": 87, "magnetic_order": "none"}, "notes_on_the_results": {"notes": ["The bands are r²SCAN's, corrected by a fit to HSE06's own levels at 42 k-points. Near the edges the fit misses a point that is left out of it by about 5 meV, on average.", "The bands have a gap of 0.90 eV, against a gap of 0.64 eV in r²SCAN with spin–orbit coupling. HSE06 was made self-consistent on a thin k-mesh, which can widen a narrow gap by about 0.05 eV.", "Within 0.3 eV of their bottom, the conduction bands have minima at the zone-boundary point k = (0, 0, 0.5) (one valley), at the zone-boundary point k = (0.5, 0, 0) (one valley, 0.06 eV higher), at Γ (one valley, 0.18 eV higher) and at a point near k = (0.33, 0.29, −0.33) (4 valleys, 0.19 eV higher). Here k is in the reciprocal axes of the conventional cell. Valleys with a barrier of under 15 meV between them count as one.", "The undoped crystal's own electrons and holes change the coefficient by 10 μV/K or more up to 10¹⁸ per cm³ at 900 K, and the second set's often at heavier doping and lower temperature too. Those values hang on the gap, and on giving electrons and holes the same relaxation time.", "The undoped values hang on the gap, and the coefficient above all on the assumption that electrons and holes have the same relaxation time. At 600 and 900 K the two sets disagree even in its sign, so the bands alone don't settle it. At 600 K they hold only for a perfect crystal, since a real one's defects can outnumber so few carriers. At 300 K the gap is too wide for the sums to give them.", "The highest power factor is sought among the dopings of 10¹⁷ to 10²¹ per cm³ that give the coefficient the carriers' own sign, and leave the Fermi level within 0.5 eV of the gap. At 300 K its coefficient is under 100 μV/K in size, so the carriers' own conduction of heat would leave a poor thermoelectric."]}, "run_times": {"this_property": ["r²SCAN single point, 2 runs (8 atoms): 7 s (48 k-points) and 15 s (200 k-points) on 4 vCPUs (AMD EPYC).", "r²SCAN single point with band energies (8 atoms, 120 k-points, bands at 193 k-points): 10 s on 16 vCPUs (AMD EPYC).", "r²SCAN single point with band energies (8 atoms, 120 k-points, bands at 27 k-points): 14 s on 4 vCPUs (AMD EPYC).", "r²SCAN+SOC single point with band energies, 12 runs (8 atoms, 96 k-points): from 14 s (bands at 14 k-points) to 49 s (bands at 89 k-points) on 16 vCPUs (Intel Xeon), summing to 5.8 min.", "Gaussian-process model of a hybrid's correction to the bands, 3 runs: 2 to 3 s each on 4 vCPUs (Intel Xeon), summing to 8 s.", "HSE06+SOC single point with band energies, 2 runs (8 atoms, 16 k-points, light settings): 1.8 min (bands at 18 k-points) and 2.3 min (bands at 14 k-points) on 16 vCPUs (Intel Xeon).", "BoltzTraP2, band interpolation and Boltzmann transport (8 atoms, 6 bands, 667 irreducible k-points): 40 s on 4 vCPUs (Intel Xeon).", "BoltzTraP2, band interpolation and search for valleys (8 atoms, 6 bands, 667 irreducible k-points): 24 s on 4 vCPUs (Intel Xeon).", "Together these used 2.8 vCPU-hours."]}}